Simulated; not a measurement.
{"formula": "C5H11N3S", "space_group": "P2_1/c", "property": "spin–orbit splittings at the band edges", "method": {"name": "r²SCAN with spin–orbit coupling", "program": "dft", "known_error": "In our tests on 11 semiconductors with no atom heavier than tellurium, r²SCAN's split-off energies were typically 5% under the measured ones (in Carrier and Wei, arXiv:cond-mat/0403409), while its gaps are usually too narrow, and its spin splittings have had only one test against measurement (Sakano et al., arXiv:1205.3005)."}, "notes": ["The bands, and so the gap, were made self-consistent with spin–orbit coupling, with no atom moved.", "The crystal has an inversion, which with time reversal keeps every level twofold, so no band's spins are split.", "The remaining notes are on the crystal's structure and ground state.", "In a crystal of molecules, the gap in r²SCAN+rVV10 was typically 35 to 45% narrower than by G₀W₀ in our tests."], "caution": "The crystal's structure or ground state is in some doubt; see the notes after the results.", "values": {"r²SCAN_gap_without_the_coupling_eV": 3.17, "r²SCAN_gap_with_the_coupling_eV": 3.17, "valence_top_at": "Γ", "conduction_bottom_at": "Γ", "valence_spin_splitting_meV": 0, "valence_spin_splitting_coefficient_α_eV_Å": 0, "conduction_spin_splitting_meV": 0, "conduction_spin_splitting_coefficient_α_eV_Å": 0}, "structure": {"cell": {"a": 6.9, "b": 9.598, "c": 11.274, "beta": 106.03}, "sites": [["C", "4e", 0.2276, 0.1852, 0.3341], ["C", "4e", 0.2249, 0.547, 0.3686], ["C", "4e", 0.2469, 0.0968, 0.4452], ["C", "4e", 0.2495, 0.7395, 0.5152], ["C", "4e", 0.27, 0.1655, 0.5674], ["H", "4e", 0.0965, 0.2539, 0.321], ["H", "4e", 0.1449, 0.4884, 0.4231], ["H", "4e", 0.1459, 0.1368, 0.6058], ["H", "4e", 0.1406, 0.537, 0.2716], ["H", "4e", 0.2115, 0.1212, 0.2522], ["H", "4e", 0.2349, 0.7359, 0.8353], ["H", "4e", 0.2701, 0.2214, 0.0587], ["H", "4e", 0.2799, 0.5814, 0.1157], ["H", "4e", 0.3598, 0.2525, 0.3465], ["H", "4e", 0.3763, 0.5036, 0.3824], ["H", "4e", 0.4111, 0.1348, 0.6347], ["N", "4e", 0.2318, 0.6926, 0.4017], ["N", "4e", 0.2406, 0.5359, 0.9286], ["N", "4e", 0.2564, 0.6194, 0.0291], ["S", "4e", 0.2623, 0.6371, 0.6393]], "relaxed_in": "r²SCAN+rVV10", "starting_structure": "a measured one from the Crystallography Open Database"}, "ground_state": {"method": "r²SCAN+rVV10", "program": "dft", "energy_above_hull_meV_per_atom": 174, "magnetic_order": "none"}, "notes_on_the_results": {"notes": ["Without the coupling, neither edge is a threefold level that lies clear of the other bands, so no split-off energy is given.", "The remaining notes are on the crystal's structure and ground state.", "Its volume ends 7% smaller than in the measured structure from which it began. The calculation leaves out thermal and zero-point expansion.", "Another structure of this formula, a measured one (COD 4332493) in space group P2_1/c too, made of separate C₅H₁₁N₃S molecules whose atoms are bonded differently, lies 40 meV per atom below the crystal."]}, "run_times": {"this_property": ["r²SCAN single point, 2 runs (80 atoms): 14 s (16 k-points) and 27 s (60 k-points) on 16 vCPUs (Intel Xeon).", "r²SCAN single point with band energies, 2 runs (80 atoms, 16 k-points): 10 s (bands at 5 k-points) and 47 s (bands at 46 k-points) on 16 vCPUs.", "r²SCAN+SOC single point with band energies (80 atoms, 16 k-points, with a search for the band edges over many further k-points): 36 s on 16 vCPUs (AMD EPYC).", "Together these used 36 vCPU-minutes."]}}